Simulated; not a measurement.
{"formula": "LaIrO4", "space_group": "P2_1/c", "property": "lattice thermal conductivity", "of": {"temperature_K": 300}, "method": {"name": "harmonic phonons by finite displacements in r²SCAN", "program": "Our DFT code for the forces and phonopy 4.13 for the interpolation, with our own scripts for the force constants and sums", "known_error": "In our tests of r²SCAN, 11 of 136 crystals with a measured structure had an imaginary mode, and in 7 crystals whose lowest mode was at 20i to 73i cm⁻¹, VASP's lay within 9 cm⁻¹ of it."}, "notes": ["The electrons are smeared by 0.15 eV, which weakens any anomaly that comes from the Fermi surface.", "The k-points can move a metal's low modes far: in our tests a denser mesh raised one by half in one metal, and made a large imaginary one real in another.", "The spectrum is that of this magnetic state, and weak moments that the real metal lacks could hide an instability.", "Wavevectors q are in the reciprocal axes of the conventional cell.", "The values leave out spin–orbit coupling.", "The remaining notes are on the crystal's structure and ground state.", "Without a U, r²SCAN can turn an insulating oxide or halide with moments into a metal.", "The magnetic orders were compared without spin–orbit coupling, which is strong on Ir, and can change which is lowest.", "r²SCAN can give a metal moments that are too large, or that the real one lacks, and can choose the wrong order."], "caution": "The crystal's structure or ground state is in some doubt; see the notes after the results.", "values": {"conductivity_W_per_m_K": null}, "structure": {"cell": {"a": 7.6, "b": 5.599, "c": 7.652, "beta": 101.92}, "sites": [["La", "4e", 0.1662, 0.226, 0.4069], ["Ir", "4e", 0.335, 0.7299, 0.2046], ["O", "4e", 0.117, 0.5264, 0.1749], ["O", "4e", 0.1762, 0.5054, 0.6347], ["O", "4e", 0.3331, 0.6555, 0.9524], ["O", "4e", 0.4511, 0.0751, 0.7875]], "relaxed_in": "r²SCAN", "starting_structure": "a calculated one from the Alexandria database"}, "ground_state": {"method": "r²SCAN", "program": "our DFT code", "energy_above_hull_meV_per_atom": 37, "magnetic_order": "antiferromagnetic", "kind_of_order_is_decided_in_this_method": false}, "notes_on_the_results": {"notes": ["No conductivity was calculated, since the Boltzmann equation needs every phonon to be real.", "There are imaginary modes at 1 of the 8 wavevectors that were calculated. The lowest calculated mode is 23i cm⁻¹ at q = (1/2, 0, 0). It has 49% of its kinetic energy on La, 36% on Ir and 15% on O. So in r²SCAN the crystal would distort at 0 K, but that functional can invent such a mode in a magnetic metal. In our test it gave a stable ferromagnet (hcp Co) a mode of about 250i cm⁻¹ in two codes, where PBEsol has a real one at 266 cm⁻¹.", "The remaining notes are on the crystal's structure and ground state.", "The magnetic order is undecided, since the lowest states are too close to rank with confidence.", "Spin–orbit coupling takes the ground state's density of states at the Fermi level from 0.25 to 0.34 per eV per atom.", "By the formula's charges, its Ir has four 5d electrons, and in an octahedron spin–orbit coupling usually leaves such an ion with no moment (J = 0). So the real crystal may well have no moments on Ir, and no order of them. In our tests K₂OsBr₆ and Ba₂YIrO₆ kept their moments even with the coupling, though both are really non-magnetic (Warzanowski et al., doi:10.1103/PhysRevB.108.125120, 2023; and Hammerath et al., arXiv:1707.06027, 2017)."]}, "run_times": {"this_property": ["Our DFT code, r²SCAN single point, 182 runs (spin-polarised): from 51 s (48 atoms, 64 k-points) to 8.8 min (96 atoms, 32 k-points) on 16 vCPUs, summing to 8.6 h.", "phonopy, phonon spectrum and thermal properties from given force constants (24 atoms): 3 s on 4 vCPUs (Intel Xeon).", "phonopy, phonon density of states from given force constants (24 atoms): 2 s on 4 vCPUs (Intel Xeon).", "Together these used 138 vCPU-hours."]}}